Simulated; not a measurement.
{"step": "PF3* → PF2* + F*", "face": "Rh(211)", "about": "Part of a network of reactions for the thermal atomic layer deposition of Rh on itself. The slab was cut from the crystal at rev-vdW-DF2's lattice (a = 3.811 Å), and is 8.4 Å thick, with its lowest 50% of atoms held. It has (111) terraces three atoms wide, between (100) steps. In rev-vdW-DF2's tests of this slab with Cl, CO and an adatom, a finer k-mesh than the energies' moved an energy of adsorption by up to 0.02 eV (1.3%), a wider cell (where the site was the same) by 0.006 eV (0.4%), and more held layers by 0.03 eV (1.7%), where the percentages are of those energies' mean size. The clean slab has no moment in rev-vdW-DF2, but r²SCAN+rVV10 has a magnetic state that is 2 meV an atom lower, which isn't used.", "method": "Plane-wave PAW DFT in our DFT code. rev-vdW-DF2 made the structures and vibrations, from starts that learned potentials proposed, and r²SCAN+rVV10, optB88-vdW and RPBE are single points on those structures. optB88-vdW is close kin to rev-vdW-DF2, so their agreement shows little, and RPBE has no dispersion, so it binds large fragments too weakly. A star marks what is adsorbed. Each fragment is alone in its cell on a clean face, where a film that grows is crowded and rough. Energies are electronic, with no zero-point energy unless they say so. The slab is Rh72, with its lowest 36 atoms held, in a cell of 1.07 nm² by 25 Å, with a dipole correction. Its k-mesh is 2×2 shifted for structures and 3×3 for energies, which are extrapolated from a Gaussian smearing of 0.2 eV. Each energy had a search for lower electronic states. rev-vdW-DF2's also tested for a magnet, and the other methods have spin only where it found one. Wavenumbers are with the slab held still, so by the reduced mass the stretch of a bond to one of its atoms is too low, by up to about half where that atom is much the lighter. Reactants and products are each at their lowest found, and apart, from runs that aren't among those timed here. Free molecules and solids were relaxed in rev-vdW-DF2 too, in cells and meshes of their own, and each method has one cutoff for them and the slab. Atoms count as bonded within 1.22 times the sum of their covalent radii plus 0.1 Å, and hollows of different stacking aren't told apart.", "search": "The learned potential PET-MAD began 18 scans and 40 guesses with the bonds half made, and refined the lowest, which it also tried at 24 other places. Another learned potential climbed from 32 copies of the lowest tops. DFT tried 4 of the lowest paths, and a lower one may exist. Moves between sites and conformers are taken to be faster than the step. One calculator jumped between all these structures, which is the likely cause of any warning on its trajectory's energy.", "known_errors": ["Against 15 barriers of small molecules on Ru, Rh, Ir and NiAl, derived from measurements (three are those of functionals that match molecular beams, one of them RPBE), the mean absolute error was 0.41 eV (46% of the mean size) in rev-vdW-DF2, 0.50 (55%) in r²SCAN+rVV10, 0.35 (39%) in optB88-vdW and 0.16 (18%) in RPBE. On average rev-vdW-DF2 put the 7 from the gas 0.56 eV (77%) too low, the 5 splittings on the surface 0.29 eV (31%) too low and the 3 recombinations 0.28 eV (22%) too high. In rev-vdW-DF2, 29 differences between them of over 0.2 eV (0.87 on average) were 58% off, and 86% had the right sign. So rev-vdW-DF2 missed our pass mark (0.2 eV and 25%, with differences under 50% off and 85% right in sign). RPBE met it. Trends between faces are barely tested. No measured case had a halogen, a precursor or a large ligand, or was on Mo or a silicide.", "A random 162 steps were searched again on PET-MAD alone, about three times as hard and from another seed. In rev-vdW-DF2 its top was over 0.1 eV lower (about 14% of a typical barrier) in 24, and that much higher in 11. Only 10 of the lower ones were converged saddles that lead to the products, and those were at most 0.5 eV lower.", "As a test of the program alone, VASP made r²SCAN+rVV10 single points on the same structures for 1099 steps of smaller fragments without spin. Its barriers differed from our DFT code's by a mean 0.004 eV (0.6% of their mean size), and by at most 0.03."], "outcome": "The top is a saddle that was converged on DFT's forces, with a negative curvature along its mode. DFT relaxations from its two sides gave the structures before and after it. Those could stop at 0.05 eV/Å, so either may be a shelf and no true minimum.", "top_above_the_reactants_eV": {"rev-vdW-DF2": 0.64, "r²SCAN+rVV10": 0.57, "optB88-vdW": 0.68, "RPBE": 1.04, "range": "0.47 eV, 64% of their mean size (0.11 eV without RPBE)"}, "top_above_the_free_molecule_eV": {"rev-vdW-DF2": -1.21, "r²SCAN+rVV10": -1.7, "optB88-vdW": -1.17, "RPBE": -0.32, "range": "1.38 eV, 125% of their mean size (0.53 eV without RPBE)", "signs": "agree"}, "reaction_energy_eV": {"rev-vdW-DF2": -0.12, "r²SCAN+rVV10": -0.17, "optB88-vdW": -0.12, "RPBE": -0.03, "range": "0.14 eV, 127% of their mean size (0.05 eV without RPBE)", "signs": "too near zero to tell"}, "rates": {"about": "By transition-state theory, at kT/h over the highest in free energy of the top and the two sides, with no tunnelling, diffusion or count of equivalent paths. Where two fragments meet, a constant is per site, and is to be multiplied by both coverages. The adsorbate's atoms vibrate harmonically on a rigid slab, with imaginary modes and those under 50 cm⁻¹ raised to that, which understates the entropy of what is loosely bound.", "°C": [200, 300, 400], "forward": {"rev-vdW-DF2_zero_point_change_to_the_top_eV": -0.04, "rev-vdW-DF2_prefactor_over_the_top_at_300_°C_per_s": "2.0e+12", "log10_rate_constant_per_s": {"rev-vdW-DF2": [5.9, 7.0, 7.9], "r²SCAN+rVV10": [6.6, 7.7, 8.4], "optB88-vdW": [5.5, 6.7, 7.6], "RPBE": [1.6, 3.5, 4.9], "range": [5.0, 4.2, 3.5], "range_without_RPBE": [1.1, 1.0, 0.8]}}, "backward": {"rev-vdW-DF2_zero_point_change_to_the_top_eV": 0.0, "rev-vdW-DF2_prefactor_over_the_top_at_300_°C_per_s": "2.3e+12", "log10_rate_constant_per_s": {"rev-vdW-DF2": [4.2, 5.7, 6.7], "r²SCAN+rVV10": [4.5, 5.9, 6.8], "optB88-vdW": [3.9, 5.4, 6.4], "RPBE": [1.0, 3.0, 4.4], "range": [3.5, 2.9, 2.4], "range_without_RPBE": [0.6, 0.5, 0.4]}}, "from_the_gas": {"about": "Of an ideal gas that is trapped at every collision, and then either leaves or takes this step, on 15 sites a nm².", "collisions_per_site_and_s_at_10_Pa": [8600.0, 7800.0, 7200.0], "log10_chance_per_collision": {"rev-vdW-DF2": [0.0, 0.0, 0.0], "r²SCAN+rVV10": [0.0, 0.0, 0.0], "optB88-vdW": [0.0, 0.0, 0.0], "RPBE": [-1.3, -1.7, -1.9], "range": [1.3, 1.7, 1.9], "range_without_RPBE": [0.0, 0.0, 0.0]}}}, "in_rev-vdW-DF2": {"apart": {"PF3*": "P to 1 Rh", "F*": "F to 2 Rh", "PF2*": "P to 2 Rh"}, "along_the_path": {"before": {"eV_against_the_top_on_the_structures_mesh": -0.26, "parting_F1–P2_Å": 1.62, "bonded": "P to 3 Rh"}, "top": {"eV_against_the_top_on_the_structures_mesh": 0.0, "parting_F1–P2_Å": 2.14, "bonded": "F to 1 Rh; P to 2 Rh"}, "after": {"eV_against_the_top_on_the_structures_mesh": -0.56, "parting_F1–P2_Å": 3.57, "bonded": "F to 2 Rh; P to 3 Rh"}}, "at_the_top": {"bonds_to_the_slab_Å": {"F1–Rh(s)": [2.04], "P2–Rh(s)": [2.24, 2.27]}, "own_bonds_Å": {"F1–P2": 2.14, "P2–F3": 1.59, "P2–F4": 1.59}, "bader_charge_e": -0.34, "bader_charges_e": {"F1": -0.62, "P2": 1.87, "F3": -0.79, "F4": -0.79}, "work_function_eV": {"clean": 5.15, "with_it": 5.54}, "d_band_centre_of_the_bonded_atoms_when_clean_eV": -1.78, "largest_move_of_a_slab_atom_Å": 0.19, "wavenumbers_cm-1": "166i 55 68 164 168 213 254 287 363 462 772 788", "structure_Å": "F1 0.00 0.00 1.70; P2 1.71 0.97 0.86; F3 2.42 -0.11 1.80; F4 1.36 2.03 1.99; Rh(s) -0.74 -0.95 0.06; Rh(s) 0.73 0.83 -1.18; Rh(s) 3.21 1.72 -0.62"}}, "notes": ["No barrier was sought between the gas and its adsorbed state."], "run_times": ["a search for a fragment's poses with the learned potential PET-MAD (76 atoms): 610 s on 16 vCPUs (Intel Xeon).", "a search for a step's saddles with the learned potential PET-MAD (76 atoms): 386 s on 16 vCPUs (Intel Xeon).", "rev-vdW-DF2 search for a saddle and its ends in our DFT code, with the learned potential PET-MAD choosing the steps, 2 runs (76 atoms): 426 to 765 s each on 16 vCPUs (AMD EPYC).", "rev-vdW-DF2 relaxation of a slab in our DFT code (72 atoms): 34 s on 16 vCPUs (AMD EPYC).", "rev-vdW-DF2 single point on a slab in our DFT code, with a search for lower electronic states, 3 runs (72 to 76 atoms): 25 to 824 s each on 16 vCPUs (AMD EPYC, Intel Xeon).", "r²SCAN+rVV10 single point on a slab in our DFT code, with a search for lower electronic states, 2 runs (72 to 76 atoms): 122 to 659 s each on 16 vCPUs (AMD EPYC, Intel Xeon).", "optB88-vdW single point on a slab in our DFT code, with a search for lower electronic states, 2 runs (72 to 76 atoms): 38 to 149 s each on 16 vCPUs (AMD EPYC, Intel Xeon).", "RPBE single point on a slab in our DFT code, with a search for lower electronic states, 2 runs (72 to 76 atoms): 29 to 56 s each on 16 vCPUs (AMD EPYC).", "searches for saddles and their ends with a learned potential, and not DFT (76 atoms): 23 s on one shared H100.", "rev-vdW-DF2 force constants of an adsorbate by finite differences in our DFT code (76 atoms): 1,087 s on 16 vCPUs (Intel Xeon)."]}